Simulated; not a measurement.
{"formula": "FrPt2S3", "space_group": "R-3m", "property": "band gap", "method": {"name": "HSE06, without phonons or spin–orbit coupling, but for the values that name the coupling", "program": "dft", "known_error": "In our tests on nine compounds of Pd, Pt or Ir without moments, none an oxide, fluoride or chloride, HSE06 missed the measured gap by 0.3 eV on average, either way."}, "notes": ["HSE06's band edges were sought on its k-mesh, at points where the ground state's bands lie at or near their edges, and where its own levels pointed to a narrower gap. So a place that symmetry doesn't fix is usually taken from those bands, and is only rough.", "The change that spin–orbit coupling makes to the gap is from HSE06 made self-consistent with it.", "Coordinates of k are in the reciprocal axes of the conventional cell.", "The remaining notes are on the crystal's structure and ground state.", "Nearly all the compounds of Fr from which the hull is built are copies of like elements' compounds, so a missing competing phase is likelier than usual."], "values": {"band_gap_eV": 2.2, "gap_type": "indirect, but nearly direct", "valence_top_at": "near k = (0.21, 0.26, 1.44)", "conduction_bottom_at": "zone-boundary point k = (0, 0.5, 1)", "least_direct_gap_eV": 2.21, "least_direct_gap_at": "zone-boundary point k = (0, 0.5, 1)", "band_gap_with_spin_orbit_eV": 2.09, "gap_type_with_spin_orbit": "direct, or nearly so", "least_direct_gap_with_spin_orbit_eV": 2.09}, "structure": {"cell": {"a": 7.076, "c": 21.473}, "sites": [["Fr", "6c", 0, 0, 0.195], ["Pt", "3a", 0, 0, 0], ["Pt", "9e", 0.5, 0, 0], ["S", "18h", 0.1627, 0.8373, 0.6118]], "relaxed_in": "r²SCAN+rVV10", "starting_structure": "a guess, made by putting other elements into another crystal's structure, with its cell estimated from like compounds, by learned potentials and a fit to DFT's volumes"}, "ground_state": {"method": "r²SCAN+rVV10", "program": "dft", "energy_above_hull_meV_per_atom": 0, "band_gap_eV": 1.44, "band_gap_with_spin_orbit_eV": 1.33, "magnetic_order": "none"}, "notes_on_the_results": {"notes": ["At their nearest, the two edges' k-points lie 0.27 Å⁻¹ apart."]}, "run_times": {"this_property": ["HSE06 single point with band energies (12 atoms, 4×4×4 k-mesh, bands at 1 k-point): 22 s on 32 vCPUs (Intel Xeon).", "HSE06 single point with band energies (12 atoms, 16 k-points, bands at 1 k-point): 11 s on 16 vCPUs (Intel Xeon).", "HSE06+SOC single point with band energies (12 atoms, 16 k-points, bands at 1 k-point): 3.2 min on 32 vCPUs (Intel Xeon).", "Together these used 2.0 vCPU-hours."]}}